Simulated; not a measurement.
{"formula": "Zn4SeS3", "space_group": "P-43m", "property": "dielectric response", "method": {"name": "r²SCAN perturbation theory, at 0 K", "program": "dft", "known_error": "In our tests against measurements, in r²SCAN, electronic permittivities of main-group and closed-shell compounds were typically 4% too high (65 crystals), and static ones under 20 were 4% off (85, mostly measured at room temperature)."}, "notes": ["The indices and the reflectance, at normal incidence, hold well below the gap and above the vibrations, and the polarisability is by Clausius and Mossotti's relation.", "Tensors have x along a and y in the plane of a and b, and a Born tensor is that of the atom at its site's listed position, with a row for each direction of the field.", "The listed frequencies are harmonic, at Γ and transverse, with each degenerate set given once. Stability away from Γ wasn't calculated.", "The static permittivity is for a cell that keeps its shape, so it leaves out any part from a piezoelectric strain.", "The remaining notes are on the crystal's structure and ground state.", "The gap in r²SCAN is typically 20 to 30% too narrow, by our tests."], "caution": "Some of these results are doubtful; see the notes after them.", "structure": {"cell": {"a": 5.459}, "sites": [["Zn", "4e", 0.2563, 0.2563, 0.2563], ["Se", "1a", 0, 0, 0], ["S", "3c", 0, 0.5, 0.5]], "relaxed_in": "r²SCAN", "starting_structure": "an ordered model of a disordered alloy, made by putting other elements into a structure from the Materials Project or the Crystallography Open Database and relaxing it with the learned potential PET-OMat"}, "values": {"static_permittivity": 8.79, "electronic_permittivity": 5.66, "ionic_permittivity": 3.13, "refractive_index": 2.38, "principal_refractive_indices": [2.379, 2.379, 2.379], "birefringence": 0.0, "reflectance_below_the_gap": 0.166, "electronic_polarisability_Å3_per_formula_unit": 23.6, "static_permittivity_tensor": [[8.79, 0, 0], [0, 8.79, 0], [0, 0, 8.79]], "electronic_permittivity_tensor": [[5.66, 0, 0], [0, 5.66, 0], [0, 0, 5.66]], "born_charges_e": [{"site": "Zn", "mean": 2.01, "tensor": [[2.01, 0.01, 0.01], [0.01, 2.01, 0.01], [0.01, 0.01, 2.01]]}, {"site": "Se", "mean": -1.82}, {"site": "S", "mean": -2.07, "tensor": [[-2.12, 0, 0], [0, -2.05, 0], [0, 0, -2.05]]}], "infrared_active_frequencies_cm-1": [85, 220, 278, 312], "permittivity_that_each_adds": [0.01, 1.14, 1.98, 0.01], "other_optical_frequencies_cm-1": [90, 207, 212, 301], "highest_polar_longitudinal_frequency_cm-1": 331}, "ground_state": {"method": "r²SCAN", "program": "dft", "energy_above_hull_meV_per_atom": 8, "magnetic_order": "none"}, "notes_on_the_results": {"notes": ["The k-mesh may be coarse for the vibrations. It wasn't refined further, since a small error in their forces would change the static permittivity by under 4%.", "Of the 3.13 that the ions add to the mean permittivity, 1.98 comes from the vibration at 278 cm⁻¹ (kinetic energy 73% S and 24% Zn) and 1.14 from that at 220 cm⁻¹ (59% Se and 40% Zn). The polar vibrations' mean frequency, weighted by what each adds and taken over inverse squares, is 252 cm⁻¹.", "The lowest optical vibration's kinetic energy is 73% Zn and 19% Se, and the highest one's 97% S."]}, "run_times": {"this_property": ["r²SCAN DFPT Γ-point phonons, permittivity and Born charges with their ground state (8 atoms, 5×5×5 k-mesh, 5×5×5 k-mesh for the density and further k-points of its own for the field's response): 19 s on 16 vCPUs (AMD EPYC)."]}}